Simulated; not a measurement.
{"formula": "MnIrZn2", "space_group": "Fm-3m", "property": "Bader charges", "method": {"name": "r²SCAN, with Bader's analysis of the density", "program": "our DFT code", "known_error": "In our tests on over 100 crystals, our DFT code's and VASP's mean charges of an element differed by 0.01 e in the median, and by about 0.3 e at most, in perchlorates, where our DFT code's match a calculation with all the electrons."}, "notes": ["A Bader charge is not an oxidation state: in a salt it's usually smaller, and in an alloy it also counts how the atoms share the space.", "Our own script averages the atoms' charges, and gives any maximum of the density on a bond between two like atoms of a non-metal or metalloid to those atoms.", "Electrons between the atoms, as in an electride, count as an atom's unless the density has a maximum there.", "The values leave out spin–orbit coupling.", "The remaining notes are on the crystal's structure and ground state.", "r²SCAN can give a metal moments that are too large, or that the real one lacks, and can choose the wrong order."], "caution": "The crystal's structure or ground state is in some doubt; see the notes after the results.", "values": {"mean_charges_e": {"Mn": 0.76, "Ir": -1.29, "Zn": 0.27}, "mean_basin_volumes_Å3": {"Mn": 11.2, "Ir": 20.7, "Zn": 11.4}}, "structure": {"cell": {"a": 6.03}, "sites": [["Mn", "4a", 0, 0, 0], ["Ir", "4b", 0.5, 0.5, 0.5], ["Zn", "8c", 0.25, 0.25, 0.25]], "relaxed_in": "r²SCAN", "starting_structure": "a calculated one from the Open Quantum Materials Database"}, "ground_state": {"method": "r²SCAN", "program": "our DFT code", "energy_above_hull_meV_per_atom": 0, "magnetic_order": "antiferromagnetic"}, "notes_on_the_results": {"notes": ["The remaining notes are on the crystal's structure and ground state.", "In its magnetic order, a distortion strains the crystal by up to 0.3%, which is averaged out in the structure that is given."]}, "run_times": {"this_property": ["Our DFT code, r²SCAN single point with Bader charges (8 atoms, 864 k-points, spin-polarised): 45 s on 4 vCPUs (Intel Xeon)."]}}